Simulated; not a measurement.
{"formula": "AuHf4S8", "space_group": "F-43m", "property": "relaxed structure and formation energy", "method": {"name": "r²SCAN", "program": "dft", "known_error": "On compounds other than oxides and halides in our tests, it missed measured formation enthalpies by 0.06 eV per atom and volumes by 1.6% on average. Its competing phases and elements may have used any of our builds. Put on one zero, their energies agreed within 0.13 meV per atom in nine of ten, but about one magnetic run in fifty ended in another state."}, "notes": ["A learned potential took the relaxation's first steps, and DFT finished it. No distortion of lower symmetry was looked for, except any that an order of spins or orbitals brings, so the crystal may be unstable against one.", "The values with spin–orbit coupling rest on a further run, with no atom moved. All the others leave it out.", "The hull is built from a list of measured and predicted phases of these elements, in the same method. Most of those were relaxed by a learned potential and then loosely by DFT, which in a few left the potential's cell as it was.", "In our tests the cohesive energies of 22 transition metals missed by 0.4 eV per atom on average, and a compound carries its elements' errors in proportion.", "The states at the Fermi level are averaged over about 0.1 eV.", "A label such as S1 counts that element's sites, in the structure's order.", "The formation energy is relative to fcc Au, hcp Hf and orthorhombic S₈.", "Our list of phases has no other structure of this formula, so none was compared."], "values": {"formation_energy_eV_per_atom": -1.567, "energy_above_hull_meV_per_atom": 98, "cohesive_energy_eV_per_atom": 5.61, "band_gap_eV": 0.0, "states_at_fermi_level_per_eV_per_atom": 0.28, "unenhanced_sommerfeld_coefficient_mJ_per_K2_per_mol_of_atoms": 0.65, "density_g_per_cm3": 6.7, "volume_Å3_per_atom": 22.26, "magnetic_order": "none", "formation_energy_with_spin_orbit_eV_per_atom": -1.562, "band_gap_with_spin_orbit_eV": 0.0, "states_at_fermi_level_with_spin_orbit_per_eV_per_atom": 0.28, "dimensions_of_bonding": 3, "is_polar": false, "nearest_neighbours_Å": {"Au–S": 2.43, "Hf–S": 2.54}, "neighbours": {"Au": "4 S at 2.43 Å [AuS₄ tetrahedron]", "Hf": "6 S (3 at 2.54 and 3 at 2.57 Å) [HfS₆ octahedron, angles 84 to 93°]", "S1": "1 Au at 2.43 Å and 3 Hf at 2.57 Å", "S2": "3 Hf at 2.54 Å"}, "shortest_distances_of_other_pairs_Å": {"Hf–Hf": 3.62}, "lowest_mixture_of_other_formulas": [{"formula": "HfS2", "space_group": "P-3m1", "share_of_atoms": 0.923, "formation_energy_eV_per_atom": -1.804, "structure_is_from": "the Materials Project"}, {"formula": "Au", "share_of_atoms": 0.077}], "energy_above_that_mixture_meV_per_atom": 98}, "structure": {"cell": {"a": 10.5}, "sites": [["Au", "4a", 0, 0, 0], ["Hf", "16e", 0.3781, 0.3781, 0.3781], ["S", "16e", 0.1338, 0.1338, 0.1338], ["S", "16e", 0.6202, 0.6202, 0.6202]], "relaxed_in": "r²SCAN", "before_relaxation": {"source": "a guess, made by putting other elements into a structure that a learned potential had relaxed, and scaling its cell", "space_group": "F-43m", "cell": {"a": 10.524}, "sites": [["Au", "4a", 0, 0, 0], ["Hf", "16e", 0.3778, 0.3778, 0.3778], ["S", "16e", 0.1283, 0.1283, 0.1283], ["S", "16e", 0.6225, 0.6225, 0.6225]]}}, "notes_on_the_results": {"notes": ["Through its 4 S, Au shares corners with 12 Hf. Through its 6 S, Hf shares edges with 6 Hf, and corners with 3 Au.", "No lower state came from starting with parallel spins.", "Its Fermi level lies about 0.7 eV above a gap of about 0.7 eV, with 1 electron between them for every 13 atoms."]}, "run_times": {"relaxation_and_ground_state": ["The learned potential PET-MAD, first guess at the structure, which DFT may not use (13 atoms): 13 s on 4 vCPUs (Intel Xeon).", "r²SCAN single point, 5 runs (13 atoms): from 11 s (5×5×5 k-mesh, light settings) to 18 s (7×7×7 k-mesh) on 4 vCPUs (AMD EPYC), summing to 77 s.", "r²SCAN relaxation (13 atoms, 5×5×5 k-mesh, 4 steps): 21 s on 4 vCPUs (AMD EPYC).", "r²SCAN single point with band energies (13 atoms, 6×6×6 k-mesh, bands at 47 k-points): 5 s on 16 vCPUs (AMD EPYC).", "r²SCAN single point with density of states (13 atoms, 4×4×4 k-mesh, 8×8×8 k-mesh for the density of states): 31 s on 4 vCPUs (Intel Xeon).", "r²SCAN+SOC single point with density of states (13 atoms, 4×4×4 k-mesh, 8×8×8 k-mesh for the density of states): 18 s on 16 vCPUs (AMD EPYC).", "Together these used 16 vCPU-minutes."]}}